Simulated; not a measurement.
{"formula": "SrIr2GaSi", "space_group": "P4/nmm", "property": "Bader charges", "method": {"name": "r²SCAN, with Bader's analysis of the density", "program": "our DFT code", "known_error": "In our tests on over 100 crystals, our DFT code's and VASP's mean charges of an element differed by 0.01 e in the median, and by about 0.3 e at most, in perchlorates, where our DFT code's match a calculation with all the electrons."}, "notes": ["Sites are numbered by element in the order of the structure's list, and are given only where an element's atoms differ by 0.05 e or more.", "A Bader charge is not an oxidation state: in a salt it's usually smaller, and in an alloy it also counts how the atoms share the space.", "Our own script averages the atoms' charges, and gives any maximum of the density on a bond between two like atoms of a non-metal or metalloid to those atoms.", "Electrons between the atoms, as in an electride, count as an atom's unless the density has a maximum there.", "The values leave out spin–orbit coupling."], "values": {"mean_charges_e": {"Sr": 1.39, "Ir": -1.45, "Ga": 0.47, "Si": 1.04}, "charges_of_unlike_sites_e": {"Ir1": -1.4, "Ir2": -1.51}, "mean_basin_volumes_Å3": {"Sr": 16.3, "Ir": 24.2, "Ga": 14.1, "Si": 11.4}}, "structure": {"origin_choice": 2, "cell": {"a": 4.204, "c": 10.223}, "sites": [["Sr", "2c", 0.25, 0.25, 0.2497], ["Ir", "2a", 0.75, 0.25, 0], ["Ir", "2c", 0.25, 0.25, 0.6422], ["Ga", "2b", 0.75, 0.25, 0.5], ["Si", "2c", 0.25, 0.25, 0.8804]], "relaxed_in": "r²SCAN", "starting_structure": "a calculated one from the Open Quantum Materials Database"}, "ground_state": {"method": "r²SCAN", "program": "our DFT code", "energy_above_hull_meV_per_atom": 4, "magnetic_order": "none"}, "run_times": {"this_property": ["Our DFT code, r²SCAN single point with Bader charges (10 atoms, 486 k-points): 42 s on 4 vCPUs (AMD EPYC)."]}}